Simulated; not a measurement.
{"formula": "Ca2YMn3O9", "space_group": "Pnma", "property": "Bader charges", "method": {"name": "r²SCAN+U (U = 1.7 eV on Mn), with Bader's analysis of the density", "program": "our DFT code", "known_error": "In our tests on over 100 crystals, our DFT code's and VASP's mean charges of an element differed by 0.01 e in the median, and by about 0.3 e at most, in perchlorates, where our DFT code's match a calculation with all the electrons."}, "notes": ["A Bader charge is not an oxidation state: in a salt it's usually smaller, and in an alloy it also counts how the atoms share the space.", "Our own script averages the atoms' charges, and gives any maximum of the density on a bond between two like atoms of a non-metal or metalloid to those atoms.", "Electrons between the atoms, as in an electride, count as an atom's unless the density has a maximum there.", "The remaining notes are on the crystal's structure and ground state.", "r²SCAN+U can choose the wrong magnetic order, or give one to a crystal that really has none."], "caution": "The crystal's structure or ground state is in some doubt; see the notes after the results.", "values": {"mean_charges_e": {"Ca": 1.6, "Y": 2.25, "Mn": 1.94, "O": -1.25}, "mean_basin_volumes_Å3": {"Ca": 11.0, "Y": 11.8, "Mn": 6.8, "O": 11.7}}, "structure": {"cell": {"a": 16.201, "b": 7.474, "c": 5.282}, "sites": [["Ca", "4c", 0.0165, 0.25, 0.489], ["Ca", "4c", 0.1812, 0.25, 0.0139], ["Y", "4c", 0.3518, 0.25, 0.4929], ["Mn", "4a", 0, 0, 0], ["Mn", "8d", 0.1673, 0.0012, 0.5028], ["O", "4c", 0.1601, 0.25, 0.5817], ["O", "4c", 0.3248, 0.25, 0.915], ["O", "4c", 0.4937, 0.25, 0.5781], ["O", "8d", 0.0723, 0.5485, 0.7149], ["O", "8d", 0.0986, 0.0328, 0.2095], ["O", "8d", 0.2346, 0.5457, 0.8035]], "relaxed_in": "r²SCAN+U (U = 1.7 eV on Mn)", "starting_structure": "a calculated one from the Materials Project"}, "ground_state": {"method": "r²SCAN+U", "program": "our DFT code", "energy_above_hull_meV_per_atom": 0, "magnetic_order": "ferromagnetic", "kind_of_order_is_decided_in_this_method": false}, "notes_on_the_results": {"notes": ["The remaining notes are on the crystal's structure and ground state.", "The magnetic order is undecided, since the lowest states are too close to rank with confidence.", "The ground state's Fermi level lies about 0.7 eV above a gap of about 0.7 eV, with 4 electrons between them for every 60 atoms.", "The crystal comes out as a metal with its U, which suits insulators: a U favours moments, and an order of charges or orbitals that would open a gap can be missed."]}, "run_times": {"this_property": ["Our DFT code, r²SCAN+U single point with Bader charges (60 atoms, 140 k-points, spin-polarised): 4.8 min on 16 vCPUs (Intel Xeon)."]}}